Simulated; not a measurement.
{"step": "CH2N(CH2)CH2* → CH2NCH2* + CH2*", "face": "η₂-CuAl(001)", "about": "Part of a network of reactions for the thermal atomic layer deposition of CuAl on itself. The slab was cut from the crystal at rev-vdW-DF2's lattice (a = 12.064, b = 4.085, c = 6.914 Å), and is 11.3 Å thick, with its lowest 70% of atoms held and Al and Cu outermost. That cell is monoclinic, with β = 124.9°. In rev-vdW-DF2 it had the lowest surface energy of 43 endings of 6 low-index faces that aren't polar, each in its smallest cell, at chemical potentials midway between those of the film's equilibria with its two neighbouring solids. In rev-vdW-DF2's tests of this slab with Cl, CO and an adatom, a finer k-mesh than the energies' moved an energy of adsorption by up to 0.02 eV (1.6%), a wider cell (where the site was the same) by 0.01 eV (1.1%), and more held layers by 0.05 eV (3.6%), where the percentages are of those energies' mean size. The film is taken to be this form of the crystal, though it may grow in another, or be amorphous.", "method": "Plane-wave PAW DFT in our DFT code. rev-vdW-DF2 made the structures and vibrations, from starts that learned potentials proposed, and r²SCAN+rVV10, optB88-vdW and RPBE are single points on those structures. optB88-vdW is close kin to rev-vdW-DF2, so their agreement shows little, and RPBE has no dispersion, so it binds large fragments too weakly. A star marks what is adsorbed. Each fragment is alone in its cell on a clean face, where a film that grows is crowded and rough. Energies are electronic, with no zero-point energy unless they say so. The slab is Al60Cu55, with its lowest 80 atoms held, in a cell of 1.23 nm² by 27.5 Å, with a dipole correction. Its k-mesh is 2×2 shifted for structures and 3×3 shifted for energies, which are extrapolated from a Gaussian smearing of 0.2 eV. Each energy had a search for lower electronic states. rev-vdW-DF2's also tested for a magnet, and the other methods have spin only where it found one. Wavenumbers are with the slab held still, so by the reduced mass the stretch of a bond to one of its atoms is too low, by up to about half where that atom is much the lighter. Reactants and products are each at their lowest found, and apart, from runs that aren't among those timed here. Atoms count as bonded within 1.22 times the sum of their covalent radii plus 0.1 Å, and hollows of different stacking aren't told apart.", "search": "The learned potential PET-MAD began 18 scans and 40 guesses with the bonds half made, and refined the lowest, which it also tried at 24 other places. Another learned potential climbed from 32 copies of the lowest tops. DFT tried 3 of the lowest paths, and a lower one may exist. Moves between sites and conformers are taken to be faster than the step. One calculator jumped between all these structures, which is the likely cause of any warning on its trajectory's energy.", "known_errors": ["Against 15 barriers of small molecules on Ru, Rh, Ir and NiAl, derived from measurements (three are those of functionals that match molecular beams, one of them RPBE), the mean absolute error was 0.41 eV (46% of the mean size) in rev-vdW-DF2, 0.50 (55%) in r²SCAN+rVV10, 0.35 (39%) in optB88-vdW and 0.16 (18%) in RPBE. On average rev-vdW-DF2 put the 7 from the gas 0.56 eV (77%) too low, the 5 splittings on the surface 0.29 eV (31%) too low and the 3 recombinations 0.28 eV (22%) too high. In rev-vdW-DF2, 29 differences between them of over 0.2 eV (0.87 on average) were 58% off, and 86% had the right sign. So rev-vdW-DF2 missed our pass mark (0.2 eV and 25%, with differences under 50% off and 85% right in sign). RPBE met it. Trends between faces are barely tested. No measured case had a halogen, a precursor or a large ligand, or was on Mo or a silicide.", "A random 162 steps were searched again on PET-MAD alone, about three times as hard and from another seed. In rev-vdW-DF2 its top was over 0.1 eV lower (about 14% of a typical barrier) in 24, and that much higher in 11. Only 10 of the lower ones were converged saddles that lead to the products, and those were at most 0.5 eV lower.", "As a test of the program alone, VASP made r²SCAN+rVV10 single points on the same structures for 1099 steps of smaller fragments without spin. Its barriers differed from our DFT code's by a mean 0.004 eV (0.6% of their mean size), and by at most 0.03."], "outcome": "The top is a saddle that was converged on DFT's forces, with a negative curvature along its mode. DFT relaxations from its two sides gave the structures before and after it. Those could stop at 0.05 eV/Å, so either may be a shelf and no true minimum.", "top_above_the_reactants_eV": {"rev-vdW-DF2": 1.63, "r²SCAN+rVV10": 1.77, "optB88-vdW": 1.58, "RPBE": 1.7, "range": "0.19 eV, 11% of their mean size (0.19 eV without RPBE)"}, "reaction_energy_eV": {"rev-vdW-DF2": -0.52, "r²SCAN+rVV10": -0.37, "optB88-vdW": -0.67, "RPBE": -0.53, "range": "0.30 eV, 57% of their mean size (0.30 eV without RPBE)", "signs": "agree"}, "rates": {"about": "By transition-state theory, at kT/h over the highest in free energy of the top and the two sides, with no tunnelling, diffusion or count of equivalent paths. Where two fragments meet, a constant is per site, and is to be multiplied by both coverages. The adsorbate's atoms vibrate harmonically on a rigid slab, with imaginary modes and those under 50 cm⁻¹ raised to that, which understates the entropy of what is loosely bound.", "°C": [200, 300, 400], "forward": {"rev-vdW-DF2_zero_point_change_to_the_top_eV": -0.13, "rev-vdW-DF2_prefactor_over_the_top_at_300_°C_per_s": "6.8e+12", "log10_rate_constant_per_s": {"rev-vdW-DF2": [-3.3, -0.4, 1.6], "r²SCAN+rVV10": [-4.8, -1.6, 0.6], "optB88-vdW": [-2.8, 0.0, 2.0], "RPBE": [-4.0, -1.0, 1.1], "range": [2.0, 1.6, 1.4], "range_without_RPBE": [2.0, 1.6, 1.4]}}, "backward": {"rev-vdW-DF2_zero_point_change_to_the_top_eV": -0.01, "rev-vdW-DF2_prefactor_over_the_top_at_300_°C_per_s": "5.4e+12", "log10_rate_constant_per_s": {"rev-vdW-DF2": [-10.2, -6.2, -3.3], "r²SCAN+rVV10": [-10.0, -6.0, -3.2], "optB88-vdW": [-11.2, -7.0, -4.0], "RPBE": [-11.0, -6.9, -3.9], "range": [1.2, 1.0, 0.8], "range_without_RPBE": [1.2, 1.0, 0.8]}}}, "in_rev-vdW-DF2": {"apart": {"CH2N(CH2)CH2*": "C to 1 Al (×3)", "CH2*": "C to 2 Al", "CH2NCH2*": "C to 1 Al (×2); N to 1 Al"}, "along_the_path": {"before": {"eV_against_the_top_on_the_structures_mesh": -0.6, "parting_N4–C8_Å": 1.52, "bonded": "C to 1 Al (×2); N to 1 Al; C to 1 Al and 1 Cu"}, "top": {"eV_against_the_top_on_the_structures_mesh": 0.0, "parting_N4–C8_Å": 2.15, "bonded": "C to 1 Al (×2); N to 1 Al; C to 1 Al and 1 Cu"}, "after": {"eV_against_the_top_on_the_structures_mesh": -1.43, "parting_N4–C8_Å": 3.2, "bonded": "C to 1 Al (×2); N to 1 Al; C to 2 Al and 1 Cu"}}, "at_the_top": {"bonds_to_the_slab_Å": {"C1–Al(s)": [2.17], "N4–Al(s)": [1.9], "C5–Al(s)": [2.05], "C8–Cu(s)": [2.06], "C8–Al(s)": [2.22]}, "own_bonds_Å": {"C1–N4": 1.44, "N4–C5": 1.46}, "bader_charge_e": -2.01, "bader_charges_e": {"C1": -0.19, "N4": -1.16, "C5": -0.25, "C8": -0.48}, "work_function_eV": {"clean": 4.09, "with_it": 3.98}, "d_band_centre_of_the_bonded_atoms_when_clean_eV": -3.45, "largest_move_of_a_slab_atom_Å": 0.47, "wavenumbers_cm-1": "275i 139 176 215 298 337 374 437 457 568 573 589 645 686 841 860 934 1085 1099 1179 1233 1318 1390 1416 2927 2934 2950 2990 2996 3054", "structure_Å": "C1 0.00 0.00 2.03; H2 -0.25 1.07 2.11; H3 -0.21 -0.51 2.98; N4 1.36 -0.18 1.58; C5 1.94 -1.48 1.88; H6 3.01 -1.39 2.10; H7 1.45 -1.94 2.75; C8 3.02 1.14 1.91; H9 3.43 0.49 2.69; H10 2.55 2.03 2.35; Al(s) -1.25 -0.59 0.36; Al(s) 1.83 0.85 0.06; Al(s) 1.95 -2.65 0.19; Cu(s) 4.26 1.19 0.27"}}, "run_times": ["a search for a fragment's poses with the learned potential PET-MAD (125 atoms): 478 s on 16 vCPUs (AMD EPYC).", "a search for a step's saddles with the learned potential PET-MAD (125 atoms): 1,825 s on 16 vCPUs (AMD EPYC).", "rev-vdW-DF2 search for a saddle and its ends in our DFT code, with the learned potential PET-MAD choosing the steps (125 atoms): 1,102 s on 16 vCPUs (AMD EPYC).", "rev-vdW-DF2 relaxation of a slab in our DFT code (115 atoms): 109 s on 16 vCPUs (Intel Xeon).", "rev-vdW-DF2 single point on a slab in our DFT code, with a search for lower electronic states, 3 runs (115 to 125 atoms): 61 to 853 s each on 16 vCPUs (Intel Xeon).", "r²SCAN+rVV10 single point on a slab in our DFT code, with a search for lower electronic states, 2 runs (115 to 125 atoms): 171 to 402 s each on 16 vCPUs (AMD EPYC, Intel Xeon).", "optB88-vdW single point on a slab in our DFT code, with a search for lower electronic states, 2 runs (115 to 125 atoms): 60 to 266 s each on 16 vCPUs (AMD EPYC, Intel Xeon).", "RPBE single point on a slab in our DFT code, with a search for lower electronic states, 2 runs (115 to 125 atoms): 43 to 55 s each on 16 vCPUs (AMD EPYC).", "searches for saddles and their ends with a learned potential, and not DFT (125 atoms): 16 s on one shared H100.", "rev-vdW-DF2 force constants of an adsorbate by finite differences in our DFT code, 2 runs (125 atoms): 869 to 1,355 s each on 16 vCPUs (Intel Xeon)."]}